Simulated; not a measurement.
{"series": "The ions of MoMeFₙ, in the gas", "what_changes": "the number of F ligands, n", "about": "These values are gathered from the members' own records, and the series may have further members that aren't given here. A pair of members is compared in the methods that have both. The methods disagree on it if two put it in opposite orders, each by more than any stated margin, and it's otherwise too close to tell if one is within that margin. Signs are counted likewise. A percentage is null where the mean size is within the margin. Agreement between methods doesn't show that they're right.", "quantities": [{"quantity": "the vertical ionisation energy, in eV", "methods_and_checks": ["Single points in PySCF, in a triple-zeta basis with diffuse functions (quadruple zeta for CCSD(T)), on ωB97X-D3(BJ) structures, with a shared spin–orbit shift and, unless the value is vertical, zero-point energy. A member may never have been made. The check that follows covers only the members that are marked as within it. On 24 measured vertical ionisation energies of transition metals' compounds (d⁰ and d¹⁰ halides and oxides, metallocenes and two carbonyls), ωB97M-V is off by a mean of 0.22 eV (2.3%), which passes the limit of 5% that was set beforehand, as do its trends."], "members": [{"member": "MoMe", "ωB97M-V": 7.18, "PBE0-D3(BJ)": 7.38, "r²SCAN-D4": 7.58, "B2GP-PLYP-D3(BJ)": 7.28, "CCSD(T)": 7.38}, {"member": "MoMeF", "ωB97M-V": 8.04, "PBE0-D3(BJ)": 8.16, "r²SCAN-D4": 8.26, "B2GP-PLYP-D3(BJ)": 8.13, "CCSD(T)": 8.21}, {"member": "MoMeF2", "ωB97M-V": 8.86, "PBE0-D3(BJ)": 8.86, "r²SCAN-D4": 8.62, "B2GP-PLYP-D3(BJ)": 8.8, "CCSD(T)": 8.85}, {"member": "MoMeF3", "ωB97M-V": 9.21, "PBE0-D3(BJ)": 9.16, "r²SCAN-D4": 8.85, "B2GP-PLYP-D3(BJ)": 9.1, "CCSD(T)": 9.16}, {"member": "MoMeF4", "ωB97M-V": 9.76, "PBE0-D3(BJ)": 9.63, "r²SCAN-D4": 9.19, "B2GP-PLYP-D3(BJ)": 9.52, "CCSD(T)": 9.62}, {"member": "MoMeF5", "ωB97M-V": 11.95, "PBE0-D3(BJ)": 11.75, "r²SCAN-D4": 11.42, "B2GP-PLYP-D3(BJ)": 11.77, "CCSD(T)": 11.95}], "agreement": {"margin": 0.05, "all methods": {"on_each_member's_sign": {"agree": 6, "disagree": 0}, "on_each_pair's_order": {"agree": 15, "disagree": 0}}, "PBE0-D3(BJ) against ωB97M-V": {"on_each_member's_sign": {"agree": 6, "disagree": 0}, "on_each_pair's_order": {"agree": 15, "disagree": 0}, "mean_difference": -0.01, "mean_absolute_difference_as_percent_of_the_mean_size": 1.3, "mean_absolute_difference_in_changes_between_members_as_percent_of_their_mean_size": 9.5}, "r²SCAN-D4 against ωB97M-V": {"on_each_member's_sign": {"agree": 6, "disagree": 0}, "on_each_pair's_order": {"agree": 15, "disagree": 0}, "mean_difference": -0.18, "mean_absolute_difference_as_percent_of_the_mean_size": 4.2, "mean_absolute_difference_in_changes_between_members_as_percent_of_their_mean_size": 24.6}, "B2GP-PLYP-D3(BJ) against ωB97M-V": {"on_each_member's_sign": {"agree": 6, "disagree": 0}, "on_each_pair's_order": {"agree": 15, "disagree": 0}, "mean_difference": -0.0667, "mean_absolute_difference_as_percent_of_the_mean_size": 1.4, "mean_absolute_difference_in_changes_between_members_as_percent_of_their_mean_size": 8.7}, "CCSD(T) against ωB97M-V": {"on_each_member's_sign": {"agree": 6, "disagree": 0}, "on_each_pair's_order": {"agree": 15, "disagree": 0}, "mean_difference": 0.0283, "mean_absolute_difference_as_percent_of_the_mean_size": 1.0, "mean_absolute_difference_in_changes_between_members_as_percent_of_their_mean_size": 8.1}}}, {"quantity": "the adiabatic ionisation energy, in eV", "methods_and_checks": ["Single points in PySCF, in a triple-zeta basis with diffuse functions (quadruple zeta for CCSD(T)), on ωB97X-D3(BJ) structures, with a shared spin–orbit shift and, unless the value is vertical, zero-point energy. A member may never have been made. Each ion has the lowest form that any start reached. Other isomers weren't searched for, and may lie lower. The check that follows covers only the members that are marked as within it. On 23 measured adiabatic ionisation energies of transition metals' compounds (small oxides, carbonyls, Cp compounds and three monofluorides), ωB97M-V is off by a mean of 0.22 eV (2.9%), which passes the limit of 5% that was set beforehand, as do its trends."], "members": [{"member": "MoMe", "ωB97M-V": 7.16, "PBE0-D3(BJ)": 7.35, "r²SCAN-D4": 7.55, "B2GP-PLYP-D3(BJ)": 7.25, "CCSD(T)": 7.36}, {"member": "MoMeF", "ωB97M-V": 7.93, "PBE0-D3(BJ)": 8.03, "r²SCAN-D4": 8.14, "B2GP-PLYP-D3(BJ)": 8.01, "CCSD(T)": 8.11}, {"member": "MoMeF2", "ωB97M-V": 8.49, "PBE0-D3(BJ)": 8.47, "r²SCAN-D4": 8.3, "B2GP-PLYP-D3(BJ)": 8.43, "CCSD(T)": 8.48}, {"member": "MoMeF3", "ωB97M-V": 8.81, "PBE0-D3(BJ)": 8.73, "r²SCAN-D4": 8.52, "B2GP-PLYP-D3(BJ)": 8.74, "CCSD(T)": 8.81}, {"member": "MoMeF4", "note": "The triplet of MoMeF4⁺ lies too close to its singlet to be sure of its spin.", "ωB97M-V": 9.4, "PBE0-D3(BJ)": 9.27, "r²SCAN-D4": 8.97, "B2GP-PLYP-D3(BJ)": 9.24, "CCSD(T)": 9.3}, {"member": "MoMeF5", "note": "MoMeF5⁺ has 1 stretched or broken Mo–C bond (3.38 Å) and 1 new C–F contact at a bonding distance (1.48 Å). So this value isn't comparable with an intact ion's.", "ωB97M-V": 8.35, "PBE0-D3(BJ)": 8.49, "r²SCAN-D4": 8.83, "B2GP-PLYP-D3(BJ)": 8.5, "CCSD(T)": 8.53}], "agreement": {"margin": 0.05, "all methods": {"on_each_member's_sign": {"agree": 6, "disagree": 0}, "on_each_pair's_order": {"agree": 13, "disagree": 2}}, "PBE0-D3(BJ) against ωB97M-V": {"on_each_member's_sign": {"agree": 6, "disagree": 0}, "on_each_pair's_order": {"agree": 14, "disagree": 0, "too_close_to_tell": 1}, "mean_difference": 0.0333, "mean_absolute_difference_as_percent_of_the_mean_size": 1.3, "mean_absolute_difference_in_changes_between_members_as_percent_of_their_mean_size": 17.0}, "r²SCAN-D4 against ωB97M-V": {"on_each_member's_sign": {"agree": 6, "disagree": 0}, "on_each_pair's_order": {"agree": 13, "disagree": 2}, "mean_difference": 0.0283, "mean_absolute_difference_as_percent_of_the_mean_size": 4.0, "mean_absolute_difference_in_changes_between_members_as_percent_of_their_mean_size": 50.0}, "B2GP-PLYP-D3(BJ) against ωB97M-V": {"on_each_member's_sign": {"agree": 6, "disagree": 0}, "on_each_pair's_order": {"agree": 14, "disagree": 1}, "mean_difference": 0.005, "mean_absolute_difference_as_percent_of_the_mean_size": 1.2, "mean_absolute_difference_in_changes_between_members_as_percent_of_their_mean_size": 15.5}, "CCSD(T) against ωB97M-V": {"on_each_member's_sign": {"agree": 6, "disagree": 0}, "on_each_pair's_order": {"agree": 14, "disagree": 0, "too_close_to_tell": 1}, "mean_difference": 0.075, "mean_absolute_difference_as_percent_of_the_mean_size": 1.3, "mean_absolute_difference_in_changes_between_members_as_percent_of_their_mean_size": 16.1}}}, {"quantity": "the adiabatic electron affinity, in eV", "methods_and_checks": ["Single points in PySCF, in a triple-zeta basis with diffuse functions (quadruple zeta for CCSD(T)), on ωB97X-D3(BJ) structures, with a shared spin–orbit shift and, unless the value is vertical, zero-point energy. A member may never have been made. Each ion has the lowest form that any start reached. Other isomers weren't searched for, and may lie lower. The check that follows covers only the members that are marked as within it. On 36 measured adiabatic electron affinities of transition metals' compounds (mostly oxides and carbonyls, with only two halides), ωB97M-V is off by a mean of 0.20 eV (9.8%), which passes the limit of 12% that was set beforehand, as do its trends."], "members": [{"member": "MoMe", "note": "In the reference determinant of B2GP-PLYP-D3(BJ), MoMe⁻ is a mixture of spins (⟨S²⟩ is 6.60, against 6.00 for a pure quintet), which makes B2GP-PLYP-D3(BJ) less sure.", "ωB97M-V": 0.58, "PBE0-D3(BJ)": 0.36, "r²SCAN-D4": 0.36, "B2GP-PLYP-D3(BJ)": 0.45, "CCSD(T)": 0.63}, {"member": "MoMeF", "note": "The quartet of MoMeF⁻ lies too close to its sextet to be sure of its spin.", "ωB97M-V": 0.93, "PBE0-D3(BJ)": 0.96, "r²SCAN-D4": 0.88, "B2GP-PLYP-D3(BJ)": 0.95, "CCSD(T)": 1.07}, {"member": "MoMeF2", "ωB97M-V": 1.03, "PBE0-D3(BJ)": 1.01, "r²SCAN-D4": 0.98, "B2GP-PLYP-D3(BJ)": 1.04, "CCSD(T)": 1.11}, {"member": "MoMeF3", "ωB97M-V": 1.35, "PBE0-D3(BJ)": 1.24, "r²SCAN-D4": 1.15, "B2GP-PLYP-D3(BJ)": 1.29, "CCSD(T)": 1.38}, {"member": "MoMeF4", "ωB97M-V": 2.83, "PBE0-D3(BJ)": 2.67, "r²SCAN-D4": 2.47, "B2GP-PLYP-D3(BJ)": 2.75, "CCSD(T)": 2.85}, {"member": "MoMeF5", "ωB97M-V": 3.68, "PBE0-D3(BJ)": 3.47, "r²SCAN-D4": 3.16, "B2GP-PLYP-D3(BJ)": 3.53, "CCSD(T)": 3.63}], "agreement": {"margin": 0.05, "all methods": {"on_each_member's_sign": {"agree": 6, "disagree": 0}, "on_each_pair's_order": {"agree": 14, "disagree": 0, "too_close_to_tell": 1}}, "PBE0-D3(BJ) against ωB97M-V": {"on_each_member's_sign": {"agree": 6, "disagree": 0}, "on_each_pair's_order": {"agree": 14, "disagree": 0, "too_close_to_tell": 1}, "mean_difference": -0.115, "mean_absolute_difference_as_percent_of_the_mean_size": 7.2, "mean_absolute_difference_in_changes_between_members_as_percent_of_their_mean_size": 8.7}, "r²SCAN-D4 against ωB97M-V": {"on_each_member's_sign": {"agree": 6, "disagree": 0}, "on_each_pair's_order": {"agree": 15, "disagree": 0}, "mean_difference": -0.233, "mean_absolute_difference_as_percent_of_the_mean_size": 13.5, "mean_absolute_difference_in_changes_between_members_as_percent_of_their_mean_size": 15.3}, "B2GP-PLYP-D3(BJ) against ωB97M-V": {"on_each_member's_sign": {"agree": 6, "disagree": 0}, "on_each_pair's_order": {"agree": 15, "disagree": 0}, "mean_difference": -0.065, "mean_absolute_difference_as_percent_of_the_mean_size": 4.3, "mean_absolute_difference_in_changes_between_members_as_percent_of_their_mean_size": 6.0}, "CCSD(T) against ωB97M-V": {"on_each_member's_sign": {"agree": 6, "disagree": 0}, "on_each_pair's_order": {"agree": 14, "disagree": 0, "too_close_to_tell": 1}, "mean_difference": 0.045, "mean_absolute_difference_as_percent_of_the_mean_size": 3.6, "mean_absolute_difference_in_changes_between_members_as_percent_of_their_mean_size": 5.3}}}, {"quantity": "the peak of the total cross section for ionisation by electrons, in Å²", "methods_and_checks": ["The binary-encounter-Bethe (BEB) model, on PySCF's Hartree–Fock orbitals with its threshold moved to DFT's ionisation energy, or on G₀W₀'s levels from ωB97X-D3(BJ). Both have core potentials beyond Ne. On 1 measured peak cross section of a transition metal's compound, BEB on Hartree–Fock's levels is off by 0.30 Å² (2.0%), but that is too few to judge."], "members": [{"member": "MoMe", "BEB on Hartree–Fock's levels": 9.44, "BEB on G₀W₀'s levels": 11.0}, {"member": "MoMeF", "BEB on Hartree–Fock's levels": 8.97, "BEB on G₀W₀'s levels": 10.5}, {"member": "MoMeF2", "BEB on Hartree–Fock's levels": 9.04, "BEB on G₀W₀'s levels": 10.7}, {"member": "MoMeF3", "BEB on Hartree–Fock's levels": 9.65, "BEB on G₀W₀'s levels": 11.4}, {"member": "MoMeF4", "BEB on Hartree–Fock's levels": 9.77, "BEB on G₀W₀'s levels": 12.0}, {"member": "MoMeF5", "BEB on Hartree–Fock's levels": 10.4, "BEB on G₀W₀'s levels": 12.9}], "agreement": {"BEB on G₀W₀'s levels against BEB on Hartree–Fock's levels": {"on_each_member's_sign": {"agree": 6, "disagree": 0}, "on_each_pair's_order": {"agree": 15, "disagree": 0}, "mean_difference": 1.87, "mean_absolute_difference_as_percent_of_the_mean_size": 19.6, "mean_absolute_difference_in_changes_between_members_as_percent_of_their_mean_size": 72.8}}}, {"quantity": "the mean static electronic polarisability, in Å³", "methods_and_checks": ["ωB97M-V without its VV10 term, in PySCF, with all electrons in x2c-TZVPPall and diffuse functions. The polarisability is the electronic part alone, from the dipole in small static fields. The check that follows covers only the members that are marked as within it. On 16 measured polarisabilities (of hydrides, halides, three metallocenes and OsO4), ωB97M-V is off by a mean of 0.31 Å³ (3.6%), which passes the limit of 6% that was set beforehand, as do its trends."], "members": [{"member": "MoMe", "ωB97M-V": 12.1}, {"member": "MoMeF", "ωB97M-V": 9.39}, {"member": "MoMeF2", "ωB97M-V": 7.93}, {"member": "MoMeF3", "ωB97M-V": 7.79}, {"member": "MoMeF4", "ωB97M-V": 8.38}, {"member": "MoMeF5", "ωB97M-V": 9.13}]}]}